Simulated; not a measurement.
{"material": "amorphous C₆₂H₃₈ at 2.110 g/cm³", "family": "covalent amorphous films", "design": {"base": "C", "second": "H", "second_percent": 38, "third": null, "third_percent": 0, "fourth": null, "fourth_percent": 0, "packing": 82}, "nominal_atomic_percent": {"C": 62.0, "H": 38.0}, "method": "One cell of this glass, which learned potentials quenched from the melt and DFT then relaxed. One cell's values scatter about the glass's. Springs hindered gas molecules from forming while it was hot, and where there is Si they also hinder any O from bonding to C or H. The density is an input. So fast a quench leaves far more dangling bonds than a real film has, and the composition may really crystallise or unmix. VASP then calculated the cells in r²SCAN+rVV10 at one k-point, without spin. A cell counts as relaxed if no force is over 0.15 eV/Å. A learned potential proposes how the ions follow a strain or a field, and directions in which it slides are pinned. That can leave one cell's modulus a fifth too high. The moduli are Voigt's averages, an upper bound. Neighbours are counted within 0.4 Å of the sum of their covalent radii but not across four-membered rings, and their means are over the atoms other than hydrogen. The mean bond length averages each kind of bond's median, and leaves out bonds to hydrogen. The formation energy is from the elements' crystals and molecules, whose runs had their own cutoff and k-meshes, with no correction. The electrons' responses are plain r²SCAN's. The spectrum is of independent electrons on a finer mesh, with the empty bands raised by HSE06's shift. The index is at 633 nm, from ε∞ in a finite field, with that spectrum's dispersion. A defect's absorption can pull a cell's index below √ε∞.", "check_against_measurements": {"summary": "Against measurements on deposited films, at their measured densities, this method's mean error, and its root-mean-square error in a change, were: Young's modulus 15% high and 31% (9 cases, and 4 with no value); index 31% high and 76% (10 cases, and 7 with no value); dielectric constant κ 4% low and 23% (13 cases, and 1 with no value). Over amorphous materials of all sorts, they were 1% high and 2% for 50 bond lengths, and 1% high and 13% for 53 coordination numbers. The index did no better than predicting no change. No formation energy or thermal conductivity was compared.", "properties": {"Young's modulus": {"bar": "missed, with an error in a change of 31%, against a bar of 22% and 143% for predicting no change", "least_change_taken_as_resolved": "37%"}, "dielectric constant κ": {"bar": "missed, with an error in a change of 23%, against a bar of 15% and 40% for predicting no change", "least_change_taken_as_resolved": "27%"}, "mean bond length": {"bar": "missed, with an error in a change of 2.7% among films, against a bar of 2% and 22% for predicting no change", "least_change_taken_as_resolved": "4%"}, "mean coordination number": {"bar": "missed, with an error in a change of 13% (15% among films), against a bar of 10% and 69% for predicting no change", "least_change_taken_as_resolved": "17%"}}, "failed": {"refractive index": "an error in a change of 76%, against a bar of 3.5% and 18% for predicting no change"}}, "atoms_in_the_cell": {"C": 85, "H": 52}, "density_g_per_cm3": 2.11, "youngs_modulus_gpa": 194.007, "mean_coordination": 3.412, "mean_bond_length_angstrom": 1.481, "formation_energy_ev_per_atom": 0.181, "pressure_gpa": 11.951, "bulk_modulus_gpa": 139.151, "shear_modulus_gpa": 76.524, "hse06_gap_between_levels_at_gamma_ev": 0.583, "failures": ["It gave no response to a field. Its ε∞ was very uneven or far too large, as a level in the gap can make it, and is left out."], "structure_from_the_learned_potential": {"cubic_cell_side_angstrom": 9.453, "positions_angstrom": {"C": [[5.382, 4.376, 8.604], [4.679, 0.662, 5.778], [6.436, 3.417, 9.052], [2.007, 3.663, 8.346], [7.785, 3.474, 2.819], [6.765, 4.371, 3.101], [5.437, 7.315, 1.582], [0.226, 4.933, 7.071], [1.433, 4.937, 1.887], [7.807, 8.505, 3.191], [8.607, 2.344, 8.617], [6.505, 2.916, 0.882], [6.775, 5.185, 4.239], [3.127, 8.079, 8.445], [2.73, 8.158, 6.107], [1.293, 4.935, 8.088], [2.149, 0.449, 1.758], [4.456, 6.228, 5.438], [0.974, 1.29, 1.786], [2.245, 7.154, 5.323], [0.61, 0.241, 8.241], [7.902, 7.391, 2.114], [0.802, 1.743, 5.028], [1.882, 6.035, 8.59], [5.886, 6.605, 7.399], [3.014, 1.896, 7.141], [4.902, 0.918, 8.166], [6.994, 0.313, 2.771], [7.001, 2.99, 6.735], [8.014, 1.124, 2.026], [0.828, 2.316, 0.923], [7.901, 5.134, 5.006], [9.204, 7.656, 1.383], [3.359, 4.091, 3.781], [1.758, 7.457, 8.447], [6.3, 1.026, 3.901], [1.066, 2.809, 6.019], [4.291, 3.595, 4.815], [5.713, 6.27, 4.549], [7.773, 2.581, 1.578], [1.615, 5.668, 3.029], [7.36, 2.948, 8.142], [3.346, 0.852, 1.067], [8.099, 7.85, 6.802], [4.459, 0.073, 0.981], [0.936, 6.853, 3.37], [6.818, 7.302, 1.065], [3.646, 7.722, 7.102], [4.582, 6.767, 6.724], [2.716, 5.262, 3.912], [1.95, 2.725, 7.155], [0.017, 2.017, 3.906], [3.138, 6.164, 4.93], [3.208, 7.756, 2.212], [0.266, 8.731, 4.799], [2.056, 2.962, 0.316], [6.549, 7.328, 5.169], [5.494, 0.36, 9.386], [7.454, 8.105, 4.572], [8.894, 7.566, 7.837], [8.78, 3.238, 3.801], [5.405, 0.502, 6.898], [0.666, 8.207, 8.137], [3.314, 2.068, 0.204], [5.84, 5.883, 8.708], [3.007, 3.203, 2.676], [9.331, 0.989, 2.796], [3.309, 1.14, 5.931], [8.381, 8.692, 5.572], [1.184, 0.357, 5.216], [2.026, 8.608, 2.138], [2.338, 0.024, 5.827], [8.669, 0.844, 8.314], [0.883, 7.305, 4.752], [0.314, 3.965, 5.93], [8.879, 4.156, 4.864], [2.459, 3.965, 1.461], [4.467, 8.246, 1.611], [3.774, 1.663, 8.286], [9.292, 8.992, 3.329], [6.822, 7.21, 6.597], [0.685, 8.018, 2.498], [5.031, 0.329, 4.379], [6.929, 5.997, 0.297], [8.94, 2.872, 0.582]], "H": [[3.874, 2.599, 2.426], [3.327, 4.545, 1.093], [5.958, 8.887, 9.08], [6.973, 1.202, 4.733], [5.192, 4.173, 4.914], [5.1, 6.332, 1.901], [8.129, 0.287, 5.75], [5.62, 2.934, 1.499], [6.745, 5.22, 1.025], [8.214, 0.769, 7.338], [9.387, 2.735, 7.971], [8.0, 6.441, 2.639], [4.545, 4.303, 9.289], [5.351, 6.599, 3.58], [3.813, 3.616, 5.792], [7.965, 5.747, 5.874], [6.028, 2.538, 6.569], [2.259, 2.493, 3.03], [5.899, 4.447, 2.465], [7.925, 5.772, 9.386], [1.107, 0.707, 7.408], [4.621, 2.599, 4.591], [0.584, 5.123, 1.265], [3.393, 7.53, 3.269], [6.222, 0.009, 2.094], [0.11, 6.816, 0.808], [6.369, 0.027, 6.885], [8.631, 6.711, 8.423], [6.888, 4.021, 6.406], [7.728, 2.517, 6.087], [5.119, 8.705, 4.267], [8.688, 4.771, 7.532], [1.186, 0.515, 9.112], [2.988, 6.779, 1.778], [3.747, 7.686, 9.232], [2.792, 5.804, 9.135], [6.282, 1.027, 0.308], [3.024, 9.143, 8.549], [8.196, 0.581, 1.11], [0.172, 5.937, 6.691], [3.051, 3.984, 8.316], [0.227, 6.65, 5.321], [9.093, 8.482, 0.695], [4.198, 0.617, 3.734], [8.013, 0.266, 8.952], [3.052, 1.75, 5.071], [4.131, 2.703, 0.543], [5.007, 4.154, 7.608], [7.021, 8.117, 0.385], [4.971, 6.337, 9.191], [6.035, 2.018, 3.548], [8.983, 3.951, 0.444]]}}, "structure_relaxed_by_dft": {"cubic_cell_side_angstrom": 9.453, "positions_angstrom": {"C": [[5.355, 4.356, 8.589], [4.691, 0.663, 5.76], [6.399, 3.375, 9.01], [2.01, 3.652, 8.35], [7.805, 3.484, 2.813], [6.795, 4.378, 3.108], [5.448, 7.27, 1.58], [0.242, 4.946, 7.062], [1.407, 4.909, 1.901], [7.797, 8.504, 3.186], [8.569, 2.322, 8.622], [6.426, 2.729, 0.899], [6.811, 5.205, 4.24], [3.106, 8.074, 8.441], [2.736, 8.136, 6.114], [1.296, 4.929, 8.096], [2.17, 0.456, 1.803], [4.451, 6.163, 5.444], [0.991, 1.302, 1.819], [2.257, 7.138, 5.322], [0.586, 0.238, 8.288], [7.907, 7.371, 2.116], [0.821, 1.752, 5.025], [1.867, 6.034, 8.609], [5.877, 6.583, 7.402], [3.025, 1.883, 7.147], [4.92, 0.878, 8.158], [6.996, 0.309, 2.745], [7.034, 3.06, 6.69], [8.033, 1.134, 2.032], [0.818, 2.303, 0.926], [7.95, 5.179, 4.985], [9.204, 7.645, 1.38], [3.389, 4.086, 3.762], [1.739, 7.456, 8.451], [6.272, 1.04, 3.847], [1.085, 2.817, 6.018], [4.346, 3.559, 4.76], [5.713, 6.244, 4.559], [7.776, 2.584, 1.606], [1.606, 5.643, 3.036], [7.296, 2.927, 8.133], [3.355, 0.834, 1.078], [8.076, 7.861, 6.814], [4.465, 0.025, 0.934], [0.953, 6.853, 3.374], [6.83, 7.246, 1.061], [3.639, 7.691, 7.098], [4.56, 6.708, 6.728], [2.723, 5.242, 3.914], [1.947, 2.723, 7.153], [0.027, 2.025, 3.912], [3.134, 6.127, 4.942], [3.226, 7.747, 2.245], [0.258, 8.728, 4.808], [2.051, 2.936, 0.31], [6.525, 7.333, 5.172], [5.34, 0.199, 9.274], [7.424, 8.122, 4.574], [8.867, 7.569, 7.85], [8.815, 3.26, 3.786], [5.455, 0.549, 6.851], [0.646, 8.202, 8.157], [3.316, 2.044, 0.195], [5.818, 5.861, 8.714], [3.037, 3.193, 2.658], [9.338, 0.988, 2.807], [3.311, 1.126, 5.933], [8.361, 8.707, 5.576], [1.184, 0.353, 5.229], [2.032, 8.601, 2.154], [2.329, 0.014, 5.846], [8.638, 0.831, 8.333], [0.893, 7.305, 4.761], [0.344, 3.988, 5.917], [8.926, 4.193, 4.842], [2.443, 3.935, 1.462], [4.489, 8.202, 1.61], [3.769, 1.661, 8.275], [9.29, 8.988, 3.337], [6.798, 7.205, 6.605], [0.683, 8.01, 2.49], [5.012, 0.334, 4.342], [6.921, 5.938, 0.298], [8.92, 2.867, 0.583]], "H": [[3.928, 2.631, 2.383], [3.286, 4.552, 1.081], [6.153, 8.976, 9.118], [6.931, 1.27, 4.682], [5.321, 4.021, 4.765], [5.125, 6.289, 1.927], [8.127, 0.314, 5.738], [5.674, 3.14, 1.563], [6.734, 5.152, 1.021], [8.211, 0.753, 7.341], [9.333, 2.74, 7.973], [8.012, 6.425, 2.65], [4.511, 4.282, 9.272], [5.321, 6.551, 3.593], [3.941, 3.664, 5.769], [8.02, 5.802, 5.849], [6.062, 2.636, 6.45], [2.333, 2.452, 3.051], [5.907, 4.444, 2.499], [7.907, 5.689, 9.366], [1.106, 0.743, 7.493], [4.544, 2.526, 4.543], [0.572, 5.127, 1.261], [3.435, 7.621, 3.315], [6.246, 0.015, 2.031], [0.107, 6.807, 0.793], [6.457, 0.156, 6.816], [8.574, 6.739, 8.463], [6.983, 4.101, 6.394], [7.781, 2.559, 6.08], [5.099, 8.71, 4.212], [8.704, 4.79, 7.518], [1.141, 0.48, 9.184], [3.012, 6.748, 1.879], [3.716, 7.676, 9.235], [2.752, 5.822, 9.208], [6.082, 1.707, 0.713], [3.007, 9.148, 8.525], [8.207, 0.6, 1.107], [0.211, 5.962, 6.694], [3.047, 3.978, 8.313], [0.22, 6.643, 5.309], [9.083, 8.485, 0.704], [4.161, 0.63, 3.717], [7.953, 0.257, 8.952], [3.046, 1.744, 5.079], [4.125, 2.682, 0.559], [4.981, 4.154, 7.584], [7.033, 8.05, 0.363], [4.956, 6.324, 9.209], [5.985, 2.011, 3.451], [8.976, 3.948, 0.433]]}}, "run_times": ["melt and quenches on learned NEPs in LAMMPS, and an anneal on PET-MAD-S 1.6, 6 runs (136 to 137 atoms): 8,337 to 12,046 s each on 4 vCPUs (AMD EPYC).", "r²SCAN+rVV10 relaxation in VASP, 6 runs (136 to 137 atoms): 287 to 2,231 s each on 16 vCPUs (AMD EPYC, Intel Xeon).", "r²SCAN response to a field in VASP, with no result, 3 runs: 66 to 5,298 s each on 16 vCPUs (AMD EPYC).", "r²SCAN+rVV10 elastic constants in VASP, 6 runs (136 to 137 atoms): 606 to 1,582 s each on 16 vCPUs (AMD EPYC).", "HSE06 levels in VASP, 4 runs (136 to 137 atoms): 56 to 141 s each on 16 vCPUs (AMD EPYC, Intel Xeon).", "r²SCAN optical spectrum in VASP, 4 runs (136 to 137 atoms): 307 to 1,002 s each on 16 vCPUs (AMD EPYC).", "r²SCAN response to a field in VASP (137 atoms): 1,262 s on 16 vCPUs (AMD EPYC).", "r²SCAN+rVV10 force constants in VASP (137 atoms): 1,347 s on 16 vCPUs (AMD EPYC)."]}